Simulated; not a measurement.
{"formula": "VW5Ir6", "space_group": "Immm", "property": "Bader charges", "method": {"name": "r²SCAN, with Bader's analysis of the density", "program": "our DFT code", "known_error": "In our tests on over 100 crystals, our DFT code's and VASP's mean charges of an element differed by 0.01 e in the median, and by about 0.3 e at most, in perchlorates, where our DFT code's match a calculation with all the electrons."}, "notes": ["A Bader charge is not an oxidation state: in a salt it's usually smaller, and in an alloy it also counts how the atoms share the space.", "Our own script averages the atoms' charges, and gives any maximum of the density on a bond between two like atoms of a non-metal or metalloid to those atoms.", "Electrons between the atoms, as in an electride, count as an atom's unless the density has a maximum there.", "The values leave out spin–orbit coupling."], "values": {"mean_charges_e": {"V": 1.2, "W": 0.9, "Ir": -0.95}, "mean_basin_volumes_Å3": {"V": 9.1, "W": 13.2, "Ir": 16.9}}, "structure": {"cell": {"a": 3.896, "b": 7.748, "c": 11.683}, "sites": [["V", "2a", 0, 0, 0], ["W", "2d", 0.5, 0, 0.5], ["W", "4i", 0, 0, 0.332], ["W", "4j", 0.5, 0, 0.165], ["Ir", "4h", 0, 0.2521, 0.5], ["Ir", "8l", 0, 0.2492, 0.1663]], "relaxed_in": "r²SCAN", "starting_structure": "a calculated one from the Alexandria database"}, "ground_state": {"method": "r²SCAN", "program": "our DFT code", "energy_above_hull_meV_per_atom": 14, "magnetic_order": "none"}, "run_times": {"this_property": ["Our DFT code, r²SCAN single point with Bader charges (12 atoms, 540 k-points): 16 s on 16 vCPUs (Intel Xeon)."]}}